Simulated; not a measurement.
{"series": "Ge on Se's site in different crystals", "what_changes": "the host, in order of its band gap", "about": "These values are gathered from the members' own records, and the series may have further members that aren't given here. A pair of members is compared in the methods that have both. The methods disagree on it if two put it in opposite orders, each by more than any stated margin, and it's otherwise too close to tell if one is within that margin. Signs are counted likewise. A percentage is null where the mean size is within the margin. Agreement between methods doesn't show that they're right.", "quantities": [{"quantity": "formation energy from the elements at 0 K, with the Fermi level in mid-gap, in eV", "methods_and_checks": ["The guest comes from its element at 0 K, and any atom that it replaces returns to its own, so no compound limits their chemical potentials. The Fermi level is in the middle of HSE06's gap, and each method has its own lowest charge there. The elements have r²SCAN's structures and magnetic orders in each method, but for weak moments and moves worth under 0.05 eV, and any change that r²SCAN found in a larger supercell is added in each. Unless it's noted otherwise, the r²SCAN and rev-vdW-DF2 values are VASP's, shifted by our DFT code's difference from it on single points in r²SCAN. The HSE06 value comes from the same code and supercells as its levels, with no dispersion forces. The rev-vdW-DF2 value comes from single points in VASP on r²SCAN's structures and spins, at each charge within 0.5 eV of the lowest in r²SCAN. HSE06's and rev-vdW-DF2's formation energies haven't been checked against measurements."], "members": [{"member": "PbSe (Fm-3m)", "r²SCAN+rVV10": 2.77, "rev-vdW-DF2": 2.44}, {"member": "As2Se3 (C2/m)", "note": "The charge in mid-gap is −2 in r²SCAN+rVV10, 0 in HSE06, −2 in rev-vdW-DF2.", "r²SCAN+rVV10": 1.3, "HSE06": 1.15, "rev-vdW-DF2": 1.38}, {"member": "InSe (R3m)", "note": "The charge in mid-gap is −1 in r²SCAN+rVV10, 0 in HSE06, −1 in rev-vdW-DF2.", "r²SCAN+rVV10": 3.0, "HSE06": 2.99, "rev-vdW-DF2": 2.59}, {"member": "MoSe2 (P6_3/mmc)", "r²SCAN+rVV10": 2.64, "HSE06": 2.51, "rev-vdW-DF2": 2.43}, {"member": "CdSe (P6_3mc)", "note": "The charge in mid-gap is 0 in r²SCAN+rVV10, +2 in HSE06, +2 in rev-vdW-DF2.", "r²SCAN+rVV10": 3.8, "HSE06": 3.78, "rev-vdW-DF2": 3.33}, {"member": "Sb2Se3 (Pnma)", "r²SCAN+rVV10": 1.59, "HSE06": 1.52, "rev-vdW-DF2": 1.37}, {"member": "WSe2 (P6_3/mmc)", "r²SCAN+rVV10": 2.84, "HSE06": 2.8, "rev-vdW-DF2": 2.69}, {"member": "As2Se3 (P2_1/c)", "r²SCAN+rVV10": 1.65, "HSE06": 1.57, "rev-vdW-DF2": 1.36}, {"member": "ZnSe (F-43m)", "r²SCAN": 3.96, "HSE06": 4.18, "rev-vdW-DF2": 3.57}, {"member": "MgZn7Se8 (F-43m)", "r²SCAN": 3.99, "HSE06": 4.22, "rev-vdW-DF2": 3.61}, {"member": "MgZn3Se4 (P-43m)", "note": "It was also given starting structures that our other runs suggested, which other members may have lacked.", "r²SCAN": 4.13, "HSE06": 4.29, "rev-vdW-DF2": 3.78}, {"member": "Zn4SeS3 (P-43m)", "note": "It was also given starting structures that our other runs suggested, which other members may have lacked.", "r²SCAN": 4.2, "HSE06": 4.42, "rev-vdW-DF2": 3.85}, {"member": "MgZnSe2 (P-4m2)", "note": "It was also given starting structures that our other runs suggested, which other members may have lacked.", "r²SCAN+rVV10": 4.28, "HSE06": 4.41, "rev-vdW-DF2": 3.98}], "agreement": {"margin": 0.1, "all methods": {"on_each_member's_sign": {"agree": 13, "disagree": 0}, "on_each_pair's_order": {"agree": 64, "disagree": 0, "too_close_to_tell": 10}}, "HSE06 against rev-vdW-DF2": {"on_each_member's_sign": {"agree": 12, "disagree": 0}, "on_each_pair's_order": {"agree": 58, "disagree": 0, "too_close_to_tell": 8}, "mean_difference": 0.325, "mean_absolute_difference_as_percent_of_the_mean_size": 12.8, "mean_absolute_difference_in_changes_between_members_as_percent_of_their_mean_size": 25.5}, "r²SCAN+rVV10 against rev-vdW-DF2": {"on_each_member's_sign": {"agree": 9, "disagree": 0}, "on_each_pair's_order": {"agree": 30, "disagree": 0, "too_close_to_tell": 6}, "mean_difference": 0.256, "mean_absolute_difference_as_percent_of_the_mean_size": 11.4, "mean_absolute_difference_in_changes_between_members_as_percent_of_their_mean_size": 17.2}, "r²SCAN against rev-vdW-DF2": {"on_each_member's_sign": {"agree": 4, "disagree": 0}, "on_each_pair's_order": {"agree": 4, "disagree": 0, "too_close_to_tell": 2}, "mean_difference": 0.368, "mean_absolute_difference_as_percent_of_the_mean_size": 9.9, "mean_absolute_difference_in_changes_between_members_as_percent_of_their_mean_size": 14.9}}}, {"quantity": "the acceptor level, at which it turns negative, in eV above the valence-band top", "methods_and_checks": ["Each member is one guest atom in a supercell at one k-point, corrected for the cell's size, and usually by a larger cell in r²SCAN, which in narrow gaps has four. With VASP its structures were searched for in PBEsol and relaxed in r²SCAN, with rVV10 where that is named. The hybrids HSE06 and DD-RSH-CAM, in our DFT code, start mainly from those and from each other's, and r²SCAN's levels are set against HSE06's band edges, so the three aren't independent. Spin–orbit coupling is left out. Where an element has several sites, members may be on different ones. A value that isn't settled is left out, and the members' own records have further doubts. On 104 measured levels r²SCAN was 14% of the gap off on average, which passed our mark. It missed on 3d metals on a site and in Ge. On 105 measured levels HSE06 was 13% of the gap off on average, which passed our mark. It missed on 3d metals on a site, on interstitials and in Ge. On 98 measured levels DD-RSH-CAM was 16% of the gap off on average, which passed our mark. It missed on 3d metals on a site, on interstitials, in Ge, on single acceptors, on interstitial hydrogen and on 3d metals. The tests of the method as it's run here weren't blind: the calculation, and our rules for which values count, were refined after results on those cases had been seen, though nothing was fitted to them. In earlier blind tests against measurement, all three passed our mark on hydrogen and missed it on single donors, and r²SCAN passed it on 3d metals and missed it on single acceptors. A level in the gap is never negative, so the tally of signs says nothing here."], "members": [{"member": "Bi2Se3 (R-3m)", "note": "It is (0/−2) in HSE06 and DD-RSH-CAM.", "r²SCAN+rVV10": 0.57, "HSE06": 0.72, "DD-RSH-CAM": 0.63}, {"member": "As2Se3 (C2/m)", "note": "It is (0/−2) in each method.", "r²SCAN+rVV10": 0.49, "HSE06": 0.61, "DD-RSH-CAM": 0.55}, {"member": "InSe (R3m)", "note": "It isn't settled in r²SCAN+rVV10.", "HSE06": 0.65, "DD-RSH-CAM": 0.78}, {"member": "MoSe2 (P6_3/mmc)", "note": "It isn't settled in r²SCAN+rVV10.", "HSE06": 0.44, "DD-RSH-CAM": 0.45}, {"member": "CdSe (P6_3mc)", "note": "It isn't settled in r²SCAN+rVV10.", "HSE06": 1.26, "DD-RSH-CAM": 1.58}, {"member": "Sb2Se3 (Pnma)", "note": "It is (0/−2) in each method.", "r²SCAN+rVV10": 0.98, "HSE06": 1.04, "DD-RSH-CAM": 1.0}, {"member": "WSe2 (P6_3/mmc)", "r²SCAN+rVV10": 0.43, "HSE06": 0.41, "DD-RSH-CAM": 0.44}, {"member": "As2Se3 (P2_1/c)", "r²SCAN+rVV10": 1.14, "HSE06": 1.27, "DD-RSH-CAM": 1.34}, {"member": "ZnSe (F-43m)", "note": "It isn't settled in r²SCAN.", "HSE06": 1.43, "DD-RSH-CAM": 1.82}, {"member": "MgZn7Se8 (F-43m)", "note": "It isn't settled in r²SCAN.", "HSE06": 1.39, "DD-RSH-CAM": 1.8}, {"member": "MgZn3Se4 (P-43m)", "note": "It isn't settled in DD-RSH-CAM. It was also given starting structures that our other runs suggested, which other members may have lacked.", "r²SCAN": 1.49, "HSE06": 1.54}, {"member": "Zn4SeS3 (P-43m)", "note": "It was also given starting structures that our other runs suggested, which other members may have lacked.", "r²SCAN": 1.72, "HSE06": 1.76, "DD-RSH-CAM": 2.23}, {"member": "MgZnSe2 (P-4m2)", "note": "It was also given starting structures that our other runs suggested, which other members may have lacked.", "r²SCAN+rVV10": 1.87, "HSE06": 1.91, "DD-RSH-CAM": 2.39}], "agreement": {"margin": 0.05, "all methods": {"on_each_member's_sign": {"agree": 13, "disagree": 0}, "on_each_pair's_order": {"agree": 62, "disagree": 1, "too_close_to_tell": 4}}, "DD-RSH-CAM against HSE06": {"on_each_member's_sign": {"agree": 12, "disagree": 0}, "on_each_pair's_order": {"agree": 61, "disagree": 1, "too_close_to_tell": 4}, "mean_difference": 0.177, "mean_absolute_difference_as_percent_of_the_mean_size": 19.4, "mean_absolute_difference_in_changes_between_members_as_percent_of_their_mean_size": 42.9}, "r²SCAN+rVV10 against HSE06": {"on_each_member's_sign": {"agree": 6, "disagree": 0}, "on_each_pair's_order": {"agree": 15, "disagree": 0}, "mean_difference": -0.08, "mean_absolute_difference_as_percent_of_the_mean_size": 8.7, "mean_absolute_difference_in_changes_between_members_as_percent_of_their_mean_size": 12.0}, "r²SCAN against HSE06": {"on_each_member's_sign": {"agree": 2, "disagree": 0}, "on_each_pair's_order": {"agree": 1, "disagree": 0}, "mean_difference": -0.045, "mean_absolute_difference_as_percent_of_the_mean_size": 2.7, "mean_absolute_difference_in_changes_between_members_as_percent_of_their_mean_size": 4.5}}}, {"quantity": "the donor level, at which it stops being positive, in eV below the conduction-band bottom", "methods_and_checks": ["Each member is one guest atom in a supercell at one k-point, corrected for the cell's size, and usually by a larger cell in r²SCAN, which in narrow gaps has four. With VASP its structures were searched for in PBEsol and relaxed in r²SCAN, with rVV10 where that is named. The hybrids HSE06 and DD-RSH-CAM, in our DFT code, start mainly from those and from each other's, and r²SCAN's levels are set against HSE06's band edges, so the three aren't independent. Spin–orbit coupling is left out. Where an element has several sites, members may be on different ones. A value that isn't settled is left out, and the members' own records have further doubts. On 104 measured levels r²SCAN was 14% of the gap off on average, which passed our mark. It missed on 3d metals on a site and in Ge. On 105 measured levels HSE06 was 13% of the gap off on average, which passed our mark. It missed on 3d metals on a site, on interstitials and in Ge. On 98 measured levels DD-RSH-CAM was 16% of the gap off on average, which passed our mark. It missed on 3d metals on a site, on interstitials, in Ge, on single acceptors, on interstitial hydrogen and on 3d metals. The tests of the method as it's run here weren't blind: the calculation, and our rules for which values count, were refined after results on those cases had been seen, though nothing was fitted to them. In earlier blind tests against measurement, all three passed our mark on hydrogen and missed it on single donors, and r²SCAN passed it on 3d metals and missed it on single acceptors. A level in the gap is never negative, so the tally of signs says nothing here."], "members": [{"member": "As2Se3 (C2/m)", "note": "None is counted, though there may be one, in each method."}, {"member": "InSe (R3m)", "note": "None is counted, though there may be one, in each method."}, {"member": "MoSe2 (P6_3/mmc)", "note": "None was found in HSE06 and DD-RSH-CAM. None is counted, though there may be one, in r²SCAN+rVV10."}, {"member": "CdSe (P6_3mc)", "note": "It is (+2/0) in each method.", "r²SCAN+rVV10": 0.88, "HSE06": 0.71, "DD-RSH-CAM": 0.93}, {"member": "Sb2Se3 (Pnma)", "note": "It is (+2/0) in each method.", "r²SCAN+rVV10": 0.82, "HSE06": 0.78, "DD-RSH-CAM": 0.75}, {"member": "WSe2 (P6_3/mmc)", "note": "None was found in each method."}, {"member": "As2Se3 (P2_1/c)", "note": "It is (+2/0) in each method.", "r²SCAN+rVV10": 1.49, "HSE06": 1.53, "DD-RSH-CAM": 1.56}, {"member": "ZnSe (F-43m)", "note": "It is (+2/0) in DD-RSH-CAM.", "r²SCAN": 1.78, "HSE06": 1.72, "DD-RSH-CAM": 2.02}, {"member": "MgZn7Se8 (F-43m)", "r²SCAN": 1.82, "HSE06": 1.73, "DD-RSH-CAM": 2.05}, {"member": "MgZn3Se4 (P-43m)", "note": "It isn't settled in DD-RSH-CAM. It was also given starting structures that our other runs suggested, which other members may have lacked.", "r²SCAN": 1.88, "HSE06": 1.77}, {"member": "Zn4SeS3 (P-43m)", "note": "It was also given starting structures that our other runs suggested, which other members may have lacked.", "r²SCAN": 2.01, "HSE06": 1.92, "DD-RSH-CAM": 2.18}, {"member": "MgZnSe2 (P-4m2)", "note": "It was also given starting structures that our other runs suggested, which other members may have lacked.", "r²SCAN+rVV10": 2.02, "HSE06": 1.92, "DD-RSH-CAM": 2.25}], "agreement": {"margin": 0.05, "all methods": {"on_each_member's_sign": {"agree": 8, "disagree": 0}, "on_each_pair's_order": {"agree": 19, "disagree": 1, "too_close_to_tell": 4}}, "DD-RSH-CAM against HSE06": {"on_each_member's_sign": {"agree": 7, "disagree": 0}, "on_each_pair's_order": {"agree": 18, "disagree": 1, "too_close_to_tell": 2}, "mean_difference": 0.204, "mean_absolute_difference_as_percent_of_the_mean_size": 14.5, "mean_absolute_difference_in_changes_between_members_as_percent_of_their_mean_size": 28.5}, "r²SCAN+rVV10 against HSE06": {"on_each_member's_sign": {"agree": 4, "disagree": 0}, "on_each_pair's_order": {"agree": 5, "disagree": 1}, "mean_difference": 0.0675, "mean_absolute_difference_as_percent_of_the_mean_size": 7.1, "mean_absolute_difference_in_changes_between_members_as_percent_of_their_mean_size": 15.8}, "r²SCAN against HSE06": {"on_each_member's_sign": {"agree": 4, "disagree": 0}, "on_each_pair's_order": {"agree": 3, "disagree": 0, "too_close_to_tell": 3}, "mean_difference": 0.0875, "mean_absolute_difference_as_percent_of_the_mean_size": 4.9, "mean_absolute_difference_in_changes_between_members_as_percent_of_their_mean_size": 23.4}}}]}